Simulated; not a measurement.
{"formula": "SrAgSb", "space_group": "P6_3/mmc", "property": "spin–orbit splittings at the band edges", "method": {"name": "r²SCAN with spin–orbit coupling", "program": "dft", "known_error": "In our tests on 11 semiconductors with no atom heavier than tellurium, r²SCAN's split-off energies were typically 5% under the measured ones (in Carrier and Wei, arXiv:cond-mat/0403409), while its gaps are usually too narrow, and its spin splittings have had only one test against measurement (Sakano et al., arXiv:1205.3005)."}, "notes": ["The bands, and so the gap, were made self-consistent with spin–orbit coupling, with no atom moved.", "The crystal has an inversion, which with time reversal keeps every level twofold, so no band's spins are split.", "The ground state's gap with the coupling is from another run, whose band edges were sought in another way.", "The remaining notes are on the crystal's structure and ground state.", "With spin–orbit coupling a gap in r²SCAN+rVV10 is usually too narrow, so it needn't be nearer the real one than the gap without."], "caution": "Some of these results are doubtful; see the notes after them.", "structure": {"cell": {"a": 4.762, "c": 8.557}, "sites": [["Sr", "2a", 0, 0, 0], ["Ag", "2c", "1/3", "2/3", 0.25], ["Sb", "2d", "1/3", "2/3", 0.75]], "relaxed_in": "r²SCAN+rVV10", "starting_structure": "a calculated one from the Open Quantum Materials Database"}, "values": {"r²SCAN_gap_without_the_coupling_eV": 0.22, "r²SCAN_gap_with_the_coupling_eV": 0.06, "valence_top_at": "Γ", "conduction_bottom_at": "M", "valence_spin_splitting_meV": 0, "valence_spin_splitting_coefficient_α_eV_Å": 0, "conduction_spin_splitting_meV": 0, "conduction_spin_splitting_coefficient_α_eV_Å": 0}, "ground_state": {"method": "r²SCAN+rVV10", "program": "dft", "energy_above_hull_meV_per_atom": 0, "magnetic_order": "none"}, "notes_on_the_results": {"notes": ["In so narrow a gap the coupling may have inverted the bands, which this calculation doesn't check.", "Without the coupling, neither edge is a threefold level that lies clear of the other bands, so no split-off energy is given.", "The remaining notes are on the crystal's structure and ground state.", "The crystal's relaxation began in space group Pnma with 12 atoms in the primitive cell, and ended within 0.03 Å of the higher symmetry of space group P6_3/mmc.", "Learned potentials relaxed some other structures of this formula and put them higher, and DFT didn't calculate them, so one may still be lower.", "In r²SCAN+rVV10, a gap as narrow as this crystal's is often half the real one, or less."]}, "run_times": {"this_property": ["r²SCAN single point, 2 runs (6 atoms): 4 s (75 k-points) and 8 s (320 k-points) on 4 vCPUs (AMD EPYC).", "r²SCAN single point with band energies, 2 runs (6 atoms, 196 k-points): 8 s (bands at 18 k-points) and 12 s (bands at 88 k-points) on 4 vCPUs (AMD EPYC).", "r²SCAN+SOC single point with band energies (6 atoms, 144 k-points, with a search for the band edges over many further k-points): 8 s on 16 vCPUs (AMD EPYC).", "Together these used 4.3 vCPU-minutes."]}}